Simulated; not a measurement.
{"formula": "Ce2ZrTiN5", "space_group": "Cmc2_1", "property": "plasma frequency and Fermi velocity", "method": {"name": "r²SCAN", "program": "The DFT code and BoltzTraP2 26.3.1", "known_error": "In our tests on 28 metals, its plasma frequencies missed the measured ones by 13% in the median and were mostly too high, most of all in the magnets Fe and FeSn, at 1.7 and 2.6 times the measured."}, "notes": ["BoltzTraP2 interpolated the bands from 222 irreducible k-points. The sums over the Fermi surface are at 300 K, without spin–orbit coupling. The plasma frequency is Drude's, unscreened. All electrons are taken to have one mean free path λ, which isn't calculated. Correlations that make electrons heavier are left out.", "These are the figures of the magnetic order that is given, and can change much with that order.", "Where Ce's 4f states lie at the Fermi level, their correlation can make the real velocity and plasma frequency far lower.", "The remaining notes are on the crystal's structure and ground state.", "r²SCAN leaves the 4f electron of trivalent Ce at the Fermi level, which can make an insulator a metal. A partly filled 4f shell has several states in r²SCAN, and a calculation can end in one that is up to 0.1 eV per atom above the lowest.", "r²SCAN can give a metal moments that are too large, or that the real one lacks, and can choose the wrong order."], "caution": "Some of these results are doubtful; see the notes after them.", "structure": {"cell": {"a": 3.383, "b": 13.527, "c": 10.456}, "sites": [["Ce", "4a", 0, 0.1122, 0], ["Ce", "4a", 0, 0.1392, 0.4089], ["Zr", "4a", 0, 0.2153, 0.692], ["Ti", "4a", 0, 0.4827, 0.224], ["N", "4a", 0, 0.0532, 0.6459], ["N", "4a", 0, 0.2804, 0.0381], ["N", "4a", 0, 0.3085, 0.3181], ["N", "4a", 0, 0.375, 0.6825], ["N", "4a", 0, 0.4938, 0.9044]], "relaxed_in": "r²SCAN", "starting_structure": "a calculated one from the Alexandria database"}, "values": {"plasma_frequency_eV": 0.81, "rms_fermi_velocity_1e5_m_per_s": 0.84, "resistivity_times_mean_free_path_1e-16_ohm_m2": 66.4, "lowest_plasma_frequency_eV": 0.1, "highest_plasma_frequency_eV": 1.38, "resistivity_times_mean_free_path_along_best_axis_1e-16_ohm_m2": 23.0, "resistivity_times_mean_free_path_along_worst_axis_1e-16_ohm_m2": null}, "ground_state": {"method": "r²SCAN", "program": "dft", "energy_above_hull_meV_per_atom": 36, "magnetic_order": "antiferromagnetic", "kind_of_order_is_decided_in_this_method": false}, "notes_on_the_results": {"notes": ["The plasma frequency is 1.38 eV along a, 0.24 along c and 0.10 along b, with a root mean square of 0.81. On their own k-mesh, these sums have 0.47 states per eV and atom at the Fermi level.", "The resistivity times λ is 23.0 × 10⁻¹⁶ Ω m² along a, 665 along c and 3300 along b, with a harmonic mean of 66.4. A product of over 999 isn't given as a value, since it is only rough, and the k-mesh's noise can make it far too low.", "A plasma frequency under 0.2 eV may be mostly the k-mesh's noise.", "Its free electrons move almost only along one direction. Such a metal often opens a gap by a Peierls distortion, which needs a larger cell or less symmetry than the relaxation allows.", "The remaining notes are on the crystal's structure and ground state.", "The magnetic order is undecided, since the lowest states are too close to rank with confidence."]}, "run_times": {"this_property": ["r²SCAN single point with band energies, 5 runs (36 atoms, 216 k-points, spin-polarised): from 2.3 min (bands at 90 k-points) to 9.8 min (bands at 320 k-points) on 16 vCPUs (Intel Xeon), summing to 31 min.", "BoltzTraP2, band interpolation and Boltzmann transport, 3 runs (36 atoms): from 4 s (18 bands, 40 irreducible k-points) to 5 s (20 bands, 222 irreducible k-points) on 4 vCPUs (AMD EPYC), summing to 13 s.", "Together these used 8.3 vCPU-hours."]}}